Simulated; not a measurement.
{"formula": "Sc2AlCrS6", "space_group": "R3", "property": "Bader charges", "method": {"name": "r²SCAN, with Bader's analysis of the density", "program": "our DFT code", "known_error": "In our tests on over 100 crystals, our DFT code's and VASP's mean charges of an element differed by 0.01 e in the median, and by about 0.3 e at most, in perchlorates, where our DFT code's match a calculation with all the electrons."}, "notes": ["A Bader charge is not an oxidation state: in a salt it's usually smaller, and in an alloy it also counts how the atoms share the space.", "Our own script averages the atoms' charges, and gives any maximum of the density on a bond between two like atoms of a non-metal or metalloid to those atoms.", "The remaining notes are on the crystal's structure and ground state.", "r²SCAN can choose the wrong magnetic order, or give one to a crystal that really has none."], "caution": "The crystal's structure or ground state is in some doubt; see the notes after the results.", "structure": {"cell": {"a": 6.273, "c": 16.842}, "sites": [["Sc", "3a", 0, 0, 0], ["Sc", "3a", 0, 0, 0.4963], ["Al", "3a", 0, 0, 0.1947], ["Cr", "3a", 0, 0, 0.6901], ["S", "9b", 0.0364, 0.3476, 0.265], ["S", "9b", 0.0397, 0.6945, 0.7664]], "relaxed_in": "r²SCAN", "starting_structure": "a calculated one from the Alexandria database"}, "values": {"mean_charges_e": {"Sc": 1.89, "Al": 2.35, "Cr": 1.43, "S": -1.26}, "mean_basin_volumes_Å3": {"Sc": 10.1, "Al": 4.9, "Cr": 10.0, "S": 26.1}}, "ground_state": {"method": "r²SCAN", "program": "our DFT code", "energy_above_hull_meV_per_atom": 94, "magnetic_order": "ferromagnetic"}, "notes_on_the_results": {"notes": ["The remaining notes are on the crystal's structure and ground state.", "Without a U, the gap in r²SCAN of a compound with moments on an open d shell can be several times too narrow."]}, "run_times": {"this_property": ["Our DFT code, r²SCAN single point with Bader charges (10 atoms, 256 k-points, spin-polarised): 17 s on 16 vCPUs (AMD EPYC)."]}}